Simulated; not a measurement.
{"formula": "Ba(NH3)2(BH4)2", "space_group": "Pnc2", "property": "relaxed structure and formation energy", "method": {"name": "r²SCAN+rVV10", "program": "dft", "known_error": "On layered crystals in our tests, it missed measured formation enthalpies by 0.08 eV per atom and volumes by 1.9% on average. Its competing phases and elements may have used one too. Put on one zero, their energies agreed within 0.13 meV per atom in nine of ten, but about one magnetic run in fifty ended in another state."}, "notes": ["The hull is built from a list of measured and predicted phases of these elements, in the same method. Most of those were relaxed by a learned potential and then loosely by DFT, which in a few left the potential's cell as it was.", "The formation energy leaves out zero-point energy, which matters with so much hydrogen, and in our tests those of compounds rich in N–H bonds lay 0.06 to 0.19 eV per atom below their measured enthalpies.", "A label such as H1 counts that element's sites, in the structure's order.", "The formation energy is relative to bcc Ba, α-rhombohedral B, N₂ molecules and H₂ molecules.", "Our list of phases has no other structure of this formula, so none was compared.", "The gap in r²SCAN+rVV10 is typically 20 to 30% too narrow, by our tests."], "structure": {"cell": {"a": 6.652, "b": 6.598, "c": 8.256}, "sites": [["Ba", "2a", 0, 0, 0.0142], ["B", "4c", 0.2265, 0.2538, 0.2597], ["N", "4c", 0.3136, 0.6999, 0.0123], ["H", "4c", 0.1187, 0.1458, 0.6699], ["H", "4c", 0.1164, 0.1536, 0.3486], ["H", "4c", 0.2667, 0.5661, 0.964], ["H", "4c", 0.333, 0.1393, 0.1818], ["H", "4c", 0.3293, 0.1305, 0.8404], ["H", "4c", 0.3646, 0.6649, 0.125], ["H", "4c", 0.4387, 0.7596, 0.449]], "relaxed_in": "r²SCAN+rVV10", "before_relaxation": {"source": "a measured one from the Crystallography Open Database", "space_group": "Pnc2", "cell": {"a": 6.778, "b": 6.718, "c": 8.699}, "sites": [["Ba", "2a", 0, 0, 0], ["B", "4c", 0.198, 0.2499, 0.2824], ["N", "4c", 0.3151, 0.7187, 0.0042], ["H", "4c", 0.029, 0.2066, 0.7273], ["H", "4c", 0.1719, 0.1815, 0.415], ["H", "4c", 0.268, 0.5785, 0.964], ["H", "4c", 0.2877, 0.1228, 0.2031], ["H", "4c", 0.2998, 0.0923, 0.7889], ["H", "4c", 0.3766, 0.6928, 0.1126], ["H", "4c", 0.4369, 0.7411, 0.4352]]}}, "values": {"formation_energy_eV_per_atom": -0.437, "energy_above_hull_meV_per_atom": 2, "cohesive_energy_eV_per_atom": 3.44, "band_gap_eV": 5.84, "gap_is_direct": true, "least_direct_gap_eV": 5.84, "density_g_per_cm3": 1.84, "volume_Å3_per_atom": 9.54, "magnetic_order": "none", "dimensions_of_bonding": 2, "is_polar": true, "nearest_neighbours_Å": {"N–H": 1.02, "B–H": 1.22, "Ba–H": 2.76}, "neighbours": {"Ba": "12 H at 2.76 to 3.10 Å and 2 N at 2.88 Å (N–Ba–N 179°)", "B": "4 H (2 at 1.22 and 2 at 1.23 Å)", "N": "3 H at 1.02 Å and 1 Ba at 2.88 Å", "H1 and H2": "1 B at 1.23 Å and 2 Ba at 2.77 to 3.10 Å", "H3, H6 and H7": "1 N at 1.02 Å", "H4 and H5": "1 B at 1.22 Å and 1 Ba at 2.76 to 2.77 Å"}, "shortest_distances_of_other_pairs_Å": {"Ba–B": 3.03}, "lowest_mixture_of_other_formulas": [{"formula": "Ba(NH3)(BH4)2", "space_group": "Pnma", "share_of_atoms": 0.789, "formation_energy_eV_per_atom": -0.459}, {"formula": "NH3", "space_group": "P2_13", "share_of_atoms": 0.21, "formation_energy_eV_per_atom": -0.365, "structure_is_from": "the Materials Project"}], "energy_above_that_mixture_meV_per_atom": 2}, "measured": ["Measured at 248 K: a = 6.778 Å, b = 6.718 Å and c = 8.699 Å (Grinderslev et al., Inorganics, 2020; COD 1559473). The relaxed volume is 8.5% smaller. In the measured cell, the relaxed fractional coordinates put every atom but H within 0.26 Å of its measured place, and every H within 0.88 Å. A measured place of H is often rough, above all where it was found with X-rays, which hardly see H and put it too near the atom that it is bonded to. One Ba atom's 2 nearest B in the measured crystal lie at a mean of 2.86 Å, and in the relaxed one the same atoms lie at a mean of 3.05 Å. Either the calculation or the measurement may be at fault, since published coordinates are often much less sure than the cell.", "Measured: volume 10.42 Å³/atom (248 K, diffraction)."], "notes_on_the_results": {"notes": ["DFT reaches this structure both by itself and after a learned potential has taken the relaxation's first steps. No distortion of lower symmetry was looked for, except any that an order of spins or orbitals brings, so the crystal may be unstable against one.", "Its volume ends 9% smaller than in the measured structure from which it began. The calculation leaves out thermal and zero-point expansion.", "The strongest bonds, judged by their lengths, form layers, and the shortest contact between those is H–H at 1.98 Å. Between atoms other than H it is N–N at 3.62 Å.", "No moments survive from a start with parallel spins.", "The band gap is direct, at Γ."]}, "run_times": {"relaxation_and_ground_state": ["The learned potential PET-MAD, first guess at the structure, which DFT may not use (38 atoms): 17 s on 4 vCPUs (Intel Xeon).", "r²SCAN+rVV10 single point, 2 runs (38 atoms, 24 k-points, spin-polarised): 10 to 12 s each on 16 vCPUs (AMD EPYC).", "r²SCAN+rVV10 relaxation, 5 runs (38 atoms): from 9 s (36 k-points, 2 steps) to 22 s (24 k-points, 13 steps) on 16 vCPUs (AMD EPYC), summing to 71 s.", "r²SCAN+rVV10 single point with band energies, 2 runs (38 atoms, 36 k-points): 8 s (bands at 5 k-points) and 15 s (bands at 66 k-points) on 16 vCPUs (AMD EPYC).", "Together these used 32 vCPU-minutes."]}}